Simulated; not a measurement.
{"formula": "BiGaTe", "space_group": "Pm", "property": "large polarons", "method": {"name": "r²SCAN+rVV10, by Fröhlich's model and Feynman's solution of it, from the band masses, the Born charges and the vibrations at Γ, with the response to a field in r²SCAN", "program": "dft", "known_error": "In our tests on six simple semiconductors and halides, the electrons' coupling lay within 20% of the value that follows from measurements in five (listed by Devreese, arXiv:cond-mat/0004497) and was half of it in CuCl (whose measured phonon we took from memory), and holes, edges of d or f bands and compounds of Pb, Bi or Po weren't tested."}, "notes": ["Spin–orbit coupling is left out. Where an edge is made of the levels of Bi or Te, other than s levels, it can change that carrier's mass severalfold, and the other values change with the mass.", "Masses are in electron masses, at the polar phonons' energy from each band edge, and α is the Fröhlich coupling. The model leaves out short-range forces, which can trap a carrier whatever its α.", "Here k is in the reciprocal vectors of the cell that is given.", "The remaining notes are on the crystal's structure and ground state.", "The ground state's two gaps alone don't show whether spin–orbit coupling has inverted the bands.", "Without spin–orbit coupling, the gap in r²SCAN+rVV10 of a compound of Pb, Bi or Po can be far wider than the real one, as it is in PbTe and Bi₂Te₃.", "With spin–orbit coupling a gap in r²SCAN+rVV10 is usually too narrow, unless the bands are inverted, so it needn't be nearer the real one than the gap without."], "caution": "Some of these results are doubtful; see the notes after them.", "values": {"electron_frohlich_coupling": null, "electron_polaron_binding_meV": null, "electron_polaron_mass_m_e": null, "hole_frohlich_coupling": 0.374, "hole_polaron_binding_meV": 7.7, "hole_polaron_mass_m_e": 0.81, "mean_longitudinal_polar_phonon_meV": 20}, "structure": {"cell": {"a": 6.856, "b": 4.163, "c": 7.632, "beta": 106.73}, "sites": [["Bi", "1a", 0, 0, 0], ["Bi", "1b", 0.3189, 0.5, 0.0157], ["Ga", "1a", 0.0438, 0, 0.3646], ["Ga", "1b", 0.5022, 0.5, 0.3856], ["Te", "1a", 0.4261, 0, 0.5795], ["Te", "1b", 0.9066, 0.5, 0.5156]], "relaxed_in": "r²SCAN+rVV10", "starting_structure": "a calculated one from the Alexandria database"}, "ground_state": {"method": "r²SCAN+rVV10", "program": "dft", "energy_above_hull_meV_per_atom": 50, "magnetic_order": "none"}, "notes_on_the_results": {"notes": ["ε∞ is 10.03 and ε₀ is 11.8, and 1/ε∞ − 1/ε₀, as a mean over directions, is 0.0147. The longitudinal polar modes that screen most lie between 13 and 27 meV.", "Electrons, at a point near k = (0.53, 0, −0.19): the conductivity mass is 0.19, and α uses ⟨√m⟩² = 0.21. Summed over the polar modes, α is 0.18, and with a mean phonon of 20 meV the length √(ħ/2mω) is 30.2 Å. The polaron is bound by 3.5 meV, and its mass is 0.19. With the band's anisotropy, the coupling is taken to add to the polaron's mass as α = 0.20 would in a round band. By direction and band, the masses run from about 0.10 to 0.41 or more, so one mass stands for them only roughly. None of these numbers for the electrons counts as a value, since in r²SCAN+rVV10 another valley at the zone-boundary point k = (0.5, 0.5, −0.5), or a flat stretch of the band, lies within 0.05 eV of their edge, and the model leaves that out.", "Holes, at the zone-boundary point k = (0.5, 0, 0): the conductivity mass is 0.74, and α uses ⟨√m⟩² = 0.95. Summed over the polar modes, α is 0.37, and with a mean phonon of 20 meV the length √(ħ/2mω) is 14.0 Å. The polaron is bound by 7.7 meV, and its mass is 0.81. With the band's anisotropy, the coupling is taken to add to the polaron's mass as α = 0.50 would in a round band. By direction and band, the masses run from about 0.31 to 3.1 or more, so one mass stands for them only roughly.", "With so narrow a calculated gap, ε∞ and a light band's mass can be far off, and the polarons' values with them.", "Spin–orbit coupling more than halves the gap in r²SCAN+rVV10, so these values, which leave it out, may be far off."]}, "run_times": {"this_property": ["r²SCAN+rVV10 finite-difference Γ-point phonons with their ground state (6 atoms, 120 k-points): 68 s on 16 vCPUs (AMD EPYC).", "r²SCAN DFPT permittivity and Born charges with their ground state (6 atoms, 120 k-points, 462-point k-mesh for the density and further k-points of its own for the field's response): 2.9 min on 16 vCPUs (AMD EPYC).", "r²SCAN+rVV10 single point with band energies (6 atoms, 50 k-points, bands at 197 k-points): 11 s on 16 vCPUs (AMD EPYC).", "r²SCAN+rVV10 single point with band energies, 4 runs (6 atoms, 50 k-points): from 12 s (bands at 1 k-point) to 66 s (bands at 105 k-points) on 4 vCPUs (Intel Xeon), summing to 2.1 min.", "Together these used 76 vCPU-minutes."]}}